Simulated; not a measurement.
{"formula": "CsKNpCl6", "space_group": "P-31c", "property": "orbital make-up of the electronic states", "method": {"name": "r²SCAN+U (U = 1 eV on Np), with Löwdin's projections of the states", "program": "dft", "known_error": "We haven't tested it with a U on an f shell, and without a U another choice of orbitals often changes a share by 10 to 60% of itself, and typically moves a centre by 0.1 eV, or by 0.3 for an early metal's d and 0.7 for a metal's p."}, "notes": ["The DFT code projects the states on free atoms' orbitals, made orthogonal by Löwdin's method, and our own script averages over energy, so counts and shares are approximate.", "A shell's centre is the mean energy of the middle 80% of its filled states, over all its element's atoms, and its marks are the means around their 10% and 90% points. Its count includes its share of the bonds, so a formally empty shell has one too.", "Energies are from the valence-band top, and states are counted down to −12 eV, or −17 for Cs 5p, K 3p, Np 6d and Cl 3p. A shell may have gaps between its marks, so its centre is a mean and needn't be a level. Weight in a distant band can pull a mark far out, and the centre too.", "The U lowers the filled states of the shell that it acts on and raises the empty ones, so these figures depend on its size.", "In reality the 5f states of Np are much changed by spin–orbit coupling and by correlation, which are left out, so their figures are only a rough guide.", "The shares of the highest filled and the lowest empty state are means over any states that are degenerate with them. Those within 0.3 eV can differ, since a flatter band nearby can outweigh that state.", "The rest of the states lies in shells that aren't named, such as most elements' outer s, or in no orbital, as between the atoms. Most metals' empty p shells aren't projected on, so their neighbours' counts and shares take in part of that weight.", "The empty d shell of Cs isn't projected on, so the other atoms' shares take in part of that weight.", "The d shell of Np is wide enough to take in part of the neighbours' states, so its weight in the filled states can be too high.", "These states are calculated without spin–orbit coupling, which would split Cs 5p.", "The remaining notes are on the crystal's structure and ground state.", "The ground state's moments on neptunium are the spins alone, without the orbital moments that spin–orbit coupling brings. The real moments on neptunium, and their order, may be quite different, or they may vanish.", "With spin–orbit coupling a gap in r²SCAN+U is usually too narrow, so it needn't be nearer the real one than the gap without.", "r²SCAN+U can choose the wrong magnetic order, or give one to a crystal that really has none."], "caution": "The crystal's structure or ground state is in some doubt; see the notes after the results.", "values": {"filled_shells": {"Cs 5p": {"electrons_per_atom": 6.0, "centre_eV": -6.29, "lower_mark_eV": -6.3, "upper_mark_eV": -6.2}, "K 3p": {"electrons_per_atom": 6.0, "centre_eV": -11.98, "lower_mark_eV": -12.1, "upper_mark_eV": -11.9}, "Np 6d": {"electrons_per_atom": 2.1, "centre_eV": null, "lower_mark_eV": null, "upper_mark_eV": -1.8}, "Np 5f": {"electrons_per_atom": 3.8, "centre_eV": -0.8, "lower_mark_eV": -1.7, "upper_mark_eV": -0.1}, "Cl 3p": {"electrons_per_atom": 5.5, "centre_eV": -1.5, "lower_mark_eV": -2.6, "upper_mark_eV": -0.6}}, "shares_within_0.3_eV_of_the_valence_band_top_percent": {"Np 5f": 58, "Cl 3p": 41, "the rest": 1}, "shares_within_0.3_eV_of_the_conduction_band_bottom_percent": {"Np 5f": 85, "Cl 3p": 13, "the rest": 2}, "shares_of_the_highest_filled_state_percent": {"Cl 3p": 53, "Np 5f": 47, "the rest": 1}, "shares_of_the_lowest_empty_state_percent": {"Np 5f": 86, "Cl 3p": 11, "the rest": 3}, "other_spins_edge_below_the_valence_band_top_eV": 0.49, "other_spins_edge_above_the_conduction_band_bottom_eV": 0.66, "top_and_bottom_have_opposite_spins": false}, "structure": {"cell": {"a": 8.18, "c": 11.134}, "sites": [["Cs", "2c", "1/3", "2/3", 0.25], ["K", "2b", 0, 0, 0], ["Np", "2d", "2/3", "1/3", 0.25], ["Cl", "12i", 0.0802, 0.3946, 0.6157]], "relaxed_in": "r²SCAN+U (U = 1 eV on Np)", "starting_structure": "a calculated one from the Alexandria database"}, "ground_state": {"method": "r²SCAN+U", "program": "dft", "energy_above_hull_meV_per_atom": 42, "magnetic_order": "ferromagnetic", "kind_of_order_is_decided_in_this_method": false}, "notes_on_the_results": {"notes": ["Part of Np 6d lies far down, among the s bands, which pull its lower mark down to −13.8 eV, and can pull its centre too, which comes out at −4.35 eV, so neither is given as a value.", "The highest energy at which Cs 5p holds most of the states is −6.22 eV, and the next band begins 3.35 eV above that. The highest energy at which K 3p holds most of the states is −11.92 eV, and the next band begins 5.60 eV above that.", "The remaining notes are on the crystal's structure and ground state.", "The magnetic order is undecided, since the lowest states are too close to rank with confidence. The spins lie 7.3 Å or more apart and hardly couple, so they would be paramagnetic at all but the lowest temperatures.", "The gap depends on the order: in r²SCAN+U and on the same k-points, another state, with opposed spins and no net moment, has a gap that is 0.10 eV wider.", "The electrons with a U may settle in several states, and this is the lowest that a search found in this cell."]}, "run_times": {"this_property": ["r²SCAN+U single point with density of states (18 atoms, 48 k-points, 320-point k-mesh for the density of states, spin-polarised): 45 s on 16 vCPUs (AMD EPYC)."]}}